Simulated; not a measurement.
{"formula": "TiWMn", "space_group": "Cmcm", "property": "Bader charges", "method": {"name": "r²SCAN, with Bader's analysis of the density", "program": "our DFT code", "known_error": "In our tests on over 100 crystals, our DFT code's and VASP's mean charges of an element differed by 0.01 e in the median, and by about 0.3 e at most, in perchlorates, where our DFT code's match a calculation with all the electrons."}, "notes": ["A Bader charge is not an oxidation state: in a salt it's usually smaller, and in an alloy it also counts how the atoms share the space.", "Our own script averages the atoms' charges, and gives any maximum of the density on a bond between two like atoms of a non-metal or metalloid to those atoms.", "Electrons between the atoms, as in an electride, count as an atom's unless the density has a maximum there.", "The values leave out spin–orbit coupling."], "structure": {"cell": {"a": 4.258, "b": 9.325, "c": 4.24}, "sites": [["Ti", "4c", 0, 0.095, 0.25], ["W", "4c", 0, 0.4089, 0.25], ["Mn", "4c", 0, 0.7514, 0.25]], "relaxed_in": "r²SCAN", "starting_structure": "a calculated one from the Alexandria database"}, "values": {"mean_charges_e": {"Ti": 1.25, "W": -0.7, "Mn": -0.55}, "mean_basin_volumes_Å3": {"Ti": 9.6, "W": 19.0, "Mn": 13.5}}, "ground_state": {"method": "r²SCAN", "program": "our DFT code", "energy_above_hull_meV_per_atom": 64, "magnetic_order": "none"}, "run_times": {"this_property": ["Our DFT code, r²SCAN single point with Bader charges (6 atoms, 1,024 k-points): 34 s on 4 vCPUs (AMD EPYC)."]}}